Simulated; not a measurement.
{"formula": "ZnTe0.244S0.756", "space_group": "F-43m", "property": "random alloy", "of": {"alloy": "ZnTe1-xSx", "x": 0.756}, "method": {"name": "r²SCAN+rVV10 on a special quasirandom cell of 90 atoms, at 0 K and without the entropy of mixing; the gap is HSE06's without spin–orbit coupling, self-consistent on one k-point, plus what a dense mesh adds in the end members, and with degenerate band edges averaged", "program": "The DFT code, and icet 4.0 for the arrangement", "known_error": "In our tests on 14 alloys of tetrahedral semiconductors, the gap (with spin–orbit coupling, where that was calculated) was on average 0.2 eV narrower than the measured one (mostly at low temperature)."}, "notes": ["The distances are means over each shared site's 4 nearest atoms.", "The formation energy is relative to hcp Zn, orthorhombic S₈ and trigonal Te.", "Our list of phases has no other structure of this formula, so none was compared."], "caution": "Some of these results are doubtful; see the notes after them.", "values": {"band_gap_eV": 2.43, "band_gap_with_spin_orbit_eV": null, "gap_type": null, "bowing_at_this_x_eV": null, "end_members_gaps_in_this_structure_eV": {"ZnTe": 2.32, "ZnS": 3.43}, "mixing_energy_meV_per_atom": 40.3, "interaction_parameter_eV_per_shared_site": 0.436, "formation_energy_eV_per_atom": -0.826, "density_g_per_cm3": 4.72, "volume_Å3_per_atom": 21.25, "volume_above_vegards_law_percent": -0.2, "mean_nearest_neighbour_distances_Å": {"Zn–Te": 2.58, "Zn–S": 2.35}}, "structure": {"cell": {"a": 5.54}, "sites": [["Zn", "4a", 0, 0, 0], [{"Te": 0.244, "S": 0.756}, "4c", 0.25, 0.25, 0.25]], "relaxed_in": "r²SCAN+rVV10", "starting_structure": "one between the relaxed ZnTe and ZnS, both begun in the structure of ZnTe, which is a measured one from the Crystallography Open Database"}, "ground_state": {"method": "r²SCAN+rVV10", "program": "dft", "energy_above_hull_meV_per_atom": 40}, "notes_on_the_results": {"notes": ["The valence top has only 44% of its weight at Γ, unlike an end member's, so the gap counts as neither direct nor indirect. It may be narrower in a larger cell.", "The gap with spin–orbit coupling has no value, since the valence top's levels lie 0.30 eV apart in this cell, and the coupling moves them differently. Taken as it stands, the coupling's change of −0.14 eV would give 2.29 eV.", "The bowing has no value, since a band edge is unlike the end members'. Taken as they stand, the gaps would give 3.95 eV.", "The structure is the supercell's average, in ZnTe's symmetry, and the atoms lie up to 0.38 Å from its sites. A learned potential took the relaxation's first steps, and DFT finished it."]}, "run_times": {"this_property": ["r²SCAN+rVV10 single point, 7 runs (2 atoms): from 2 s (5×5×5 k-mesh) to 12 s (360 k-points) on 4 vCPUs, summing to 42 s.", "r²SCAN+rVV10 relaxation, 2 runs (2 atoms, 6×6×6 k-mesh, 4 steps): 6 to 7 s each on 4 vCPUs (Intel Xeon).", "r²SCAN+rVV10 relaxation (90 atoms, 2×2×2 k-mesh, 4 steps): 10 min on 16 vCPUs (Intel Xeon).", "r²SCAN+rVV10 single point with band energies, 6 runs (2 atoms): from 2 s (6×6×6 k-mesh, bands at 2 k-points) to 7 s (6×6×6 k-mesh, bands at 45 k-points) on 4 vCPUs, summing to 25 s.", "r²SCAN+rVV10 single point with band energies (90 atoms, 1 k-point, bands at 5 k-points): 4.1 min on 16 vCPUs (AMD EPYC).", "r²SCAN+rVV10+SOC single point with band energies, 4 runs (2 atoms): from 5 s (5×5×5 k-mesh, bands at 8 k-points) to 10 s (5×5×5 k-mesh, with a search for the band edges) on 4 vCPUs, summing to 30 s.", "r²SCAN+rVV10+SOC single point with band energies (90 atoms, 1 k-point, bands at 1 k-point): 27 min on 16 vCPUs (AMD EPYC).", "The learned potential PET-MAD, first guess at the structure, which DFT may not use (2 atoms): 8 s on 4 vCPUs (AMD EPYC).", "The learned potential PET-MAD, relaxations of the shaken end members, with the choice of their supercell (90 atoms): 42 s on 4 vCPUs (Intel Xeon).", "HSE06 single point with band energies, 4 runs (2 atoms, bands at 5 k-points): from 6 s (6×6×6 k-mesh) to 12 s (45 k-points) on 16 vCPUs, summing to 37 s.", "icet and the learned potential PET-MAD, search for a special quasirandom structure, and its relaxation to start DFT from (90 atoms): 34 s on 4 vCPUs (Intel Xeon).", "HSE06 single point with unfolded bands (90 atoms, 1 k-point, bands at 2 k-points): 18 min on 16 vCPUs (AMD EPYC).", "Together these used 16 vCPU-hours.", "Of these, the runs added for a random alloy's supercell used 16 vCPU-hours.", "Its runs, timed or not, include those on its pure end members."]}}